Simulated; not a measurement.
{"formula": "Co2Ni6Ir", "space_group": "C2/m", "property": "plasma frequency and Fermi velocity", "method": {"name": "r²SCAN", "program": "The DFT code and BoltzTraP2 26.3.1", "known_error": "In our tests on 28 metals, its plasma frequencies missed the measured ones by 13% in the median and were mostly too high, most of all in the magnets Fe and FeSn, at 1.7 and 2.6 times the measured."}, "notes": ["BoltzTraP2 interpolated the bands from 12826 irreducible k-points. The sums over the Fermi surface are at 300 K, without spin–orbit coupling. The plasma frequency is Drude's, unscreened. All electrons are taken to have one mean free path λ, which isn't calculated. Correlations that make electrons heavier are left out.", "These are the figures of the magnetic order that is given, and can change much with that order.", "The remaining notes are on the crystal's structure and ground state.", "r²SCAN puts the magnetic metals Cr, Fe and Co too low in energy beside many of their compounds, so one that has been made can seem unstable, most of all where that element is among its competing phases.", "The magnetic orders were compared without spin–orbit coupling, which is strong on Ir, and can change which is lowest.", "r²SCAN can give a metal moments that are too large, or that the real one lacks, and can choose the wrong order."], "structure": {"cell": {"a": 8.009, "b": 3.515, "c": 7.549, "beta": 109.84}, "sites": [["Co", "4i", 0.3301, 0, 0.7691], ["Ni", "4i", 0.0006, 0, 0.663], ["Ni", "4i", 0.3337, 0, 0.1149], ["Ni", "4i", 0.3331, 0, 0.4476], ["Ir", "2a", 0, 0, 0]], "relaxed_in": "r²SCAN", "starting_structure": "a calculated one from the Alexandria database"}, "values": {"plasma_frequency_eV": 4.95, "rms_fermi_velocity_1e5_m_per_s": 3.46, "resistivity_times_mean_free_path_1e-16_ohm_m2": 9.46, "lowest_plasma_frequency_eV": 4.77, "highest_plasma_frequency_eV": 5.17, "resistivity_times_mean_free_path_along_best_axis_1e-16_ohm_m2": 8.42, "resistivity_times_mean_free_path_along_worst_axis_1e-16_ohm_m2": 10.7, "spin_polarisation_of_current_percent": 50}, "ground_state": {"method": "r²SCAN", "program": "dft", "energy_above_hull_meV_per_atom": 22, "magnetic_order": "ferromagnetic"}, "notes_on_the_results": {"notes": ["The plasma frequency is 5.17 eV along a, 4.90 normal to the ab plane and 4.77 along b, with a root mean square of 4.95.", "The resistivity times λ is 8.42 × 10⁻¹⁶ Ω m² at 7° from the normal to the bc plane, 9.50 along b and 10.7 at 7° from c, with a harmonic mean of 9.46.", "The mean plasma frequency is 4.28 eV for the majority spin and 2.48 eV for the minority spin, which add in squares. In these sums the two spins have 0.14 and 0.73 states per eV and atom, with root-mean-square velocities of 7.43 and 1.90 × 10⁵ m/s. With one relaxation time, the current's spin polarisation is 50%, in favour of the majority spin."]}, "run_times": {"this_property": ["r²SCAN single point with band energies, 53 runs (9 atoms, 980 k-points, spin-polarised): from 30 s to 58 s (both of those: bands at 414 k-points) on 16 vCPUs (AMD EPYC), summing to 37 min.", "BoltzTraP2, band interpolation and Boltzmann transport, 3 runs (9 atoms): from 36 s (17 bands, 221 irreducible k-points) to 49 s (18 bands, 1,593 irreducible k-points) on 4 vCPUs (AMD EPYC), summing to 2.1 min.", "BoltzTraP2, band interpolation and Boltzmann transport, 2 runs (9 atoms, 18 bands): 76 s (4,591 irreducible k-points) and 8.1 min (12,826 irreducible k-points) on 32 vCPUs (AMD EPYC).", "Together these used 15 vCPU-hours."]}}